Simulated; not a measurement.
{"formula": "HfPdSn", "space_group": "F-43m", "property": "surface energy and band edges", "of": {"face": "(1 1 1)", "terminations": ["Sn, with Pd at 0.91 Å beneath it as cut", "Hf, with Pd at 0.91 Å beneath it as cut"]}, "method": {"name": "r²SCAN on a slab, with HSE06 for the band edges that are marked so", "program": "dft", "known_error": "In our tests on ten faces, ionisation energies were on average 0.4 eV off in HSE06 and 0.8 in r²SCAN, and up to 1.1 and 1.7 too low (MgO), and seven faces' affinities 0.3 and 0.4 eV off on average, and up to 0.9 and 1.2; the surface energy is untested."}, "notes": ["The band edges are the crystal's own, and leave out the face's states in the gap, which either side may hold.", "The cut breaks 17.3 Hf–Sn (3.16 Å), 5.8 Hf–Pd (2.74 Å) and 5.8 Pd–Sn (2.74 Å) bonds per nm², for the two new faces together.", "The slab's two sides differ, so its energy and stress are their means, and any pair of numbers is in the order of the terminations.", "The slab is bare and stoichiometric. A learned potential (PET-OMat) chose its cut and starting positions, from which r²SCAN relaxed it, with its middle held. A reconstruction may have been missed.", "The values leave out spin–orbit coupling.", "The remaining notes are on the crystal's structure and ground state.", "In an intermetallic compound, boride, carbide or silicide of a transition metal, the gap in r²SCAN can be too wide as well as too narrow."], "values": {"mean_surface_energy_J_per_m2": 1.78, "ionisation_energy_eV": [4.34, 3.7], "electron_affinity_eV": [3.86, 3.22], "ionisation_energy_hse06_eV": [4.3, 3.82], "electron_affinity_hse06_eV": [3.73, 3.24], "empty_surface_states_below_conduction_bottom_eV": 0.16, "mean_tensile_surface_stress_averaged_over_directions_N_per_m": -0.1, "outer_atoms_move_out_from_slab_middle_A": [{"Sn": -0.28}, {"Hf": -0.14}]}, "structure": {"cell": {"a": 6.323}, "sites": [["Hf", "4a", 0, 0, 0], ["Pd", "4c", 0.25, 0.25, 0.25], ["Sn", "4b", 0.5, 0.5, 0.5]], "relaxed_in": "r²SCAN", "starting_structure": "a measured one from the Crystallography Open Database", "slab": {"atoms": 18, "thickness_A": 21.9, "surface_cell": {"a": 4.47, "b": 4.47, "gamma": 120.0}}}, "ground_state": {"method": "r²SCAN", "program": "dft", "energy_above_hull_meV_per_atom": 0, "magnetic_order": "none"}, "run_times": {"this_property": ["The learned potential PET-OMat, first guess at the structure, which DFT may not use (3 atoms): 12 s on 4 vCPUs (AMD EPYC).", "The learned potential PET-OMat, screening and relaxations of candidate slabs, 3 runs (at most 128 atoms): from 19 s (1 face) to 84 s (7 faces) on 16 vCPUs (AMD EPYC), summing to 2.2 min.", "r²SCAN single point, 14 runs: from 9 s (3 atoms, 490 k-points) to 72 s (3 atoms, 3,393 k-points) on 4 vCPUs (AMD EPYC), summing to 7.2 min.", "r²SCAN single point, 8 runs (cell with vacuum): from 23 s (30 atoms, 25 k-points) to 1.7 min (30 atoms, 117 k-points) on 16 vCPUs, summing to 6.9 min.", "r²SCAN relaxation in a fixed cell (12 atoms, 25 k-points, cell with vacuum, 5 steps): 20 s on 4 vCPUs (AMD EPYC).", "r²SCAN relaxation in a fixed cell, 9 runs (cell with vacuum): from 12 s (18 atoms, 25 k-points, 5 steps) to 91 s (30 atoms, 54 k-points, 5 steps) on 16 vCPUs (AMD EPYC), summing to 6.0 min.", "r²SCAN single point with band energies, 3 runs (cell with vacuum): from 24 s (18 atoms, 49 k-points, bands at 16 k-points) to 2.1 min (30 atoms, 117 k-points, bands at 26 k-points) on 16 vCPUs (AMD EPYC), summing to 3.5 min.", "r²SCAN single point with band energies, 2 runs (3 atoms, bands at 1 k-point): 5 s (6×6×6 k-mesh) and 5 s (7×7×7 k-mesh) on 4 vCPUs (AMD EPYC).", "HSE06 single point (3 atoms, 6×6×6 k-mesh): 8 s on 16 vCPUs (AMD EPYC).", "HSE06 single point, 4 runs (cell with vacuum): from 73 s (12 atoms, 16 k-points) to 19 min (30 atoms, 9 k-points) on 16 vCPUs, summing to 44 min.", "Together these used 17 vCPU-hours.", "These runs were for 4 cuts of its faces together."]}}